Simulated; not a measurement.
{"material": "Pnma CoB(110) on Pm-3n V₃Sb(110)", "family": "joints between two conductors", "design": {"substrate": "V3Sb", "film": "CoB", "fit": 1}, "method": "One abrupt interface between two stoichiometric slabs in vacuum, at 0 K, with the film strained to the substrate. Indices are on the axes of each space group's standard setting. Each crystal was relaxed beforehand in r²SCAN+rVV10 in VASP. The learned potential PET-MAD ranked its faces and endings, and with D3 chose the arrangement, and but for magnetic metals and some other magnets set the film's thinning and inner displacements and each slab's far face, which DFT holds as they are. r²SCAN+rVV10 in our DFT code (PAW, 480 eV, dipole correction) relaxed up to 6 Å on each side of the interface, and the same atoms of each slab alone, for up to three pairs of endings. The values are those of the pair with the highest work of separation less the cost of its two cuts, which is the potential's less what the bare slabs gain in DFT.", "check_against_measurements": {"summary": "The works were compared with published values for 30 pairs. The 6 pairs of solid elements, whose values rest on estimated surface energies, were 0.27 J/m² off (root mean square), but the 24 of a metal on a carbide, nitride or boride, mostly measured as liquid drops and then raised by 28% (the median by which the solid metals' calculated surface energies exceed their liquids' measured surface tensions), were 1.3 J/m² too high on average, and their differences hardly beat predicting none (1.15 against 1.26 J/m²). The work functions of 41 faces, nearly all of elements, were 0.31 eV off, and 0.11 eV too low on average. Works between other compounds, and the distance, are unchecked. About a fifth of the library was added after this comparison: most of its magnets, ordered alloys and semimetals, every crystal of over 24 atoms, and those with Pr, Nd or a noble gas.", "properties": {"work of separation": {"bar": "missed, with an error in a change of 1.18 J/m², against a bar of 0.45 and 1.44 for predicting no change", "least_change_taken_as_resolved": "1.45 J/m²"}, "contact potential": {"bar": "missed, with an error in a change of 0.41 eV, against a bar of 0.30 and 0.82 for predicting no change", "least_change_taken_as_resolved": "0.45 eV"}}}, "warnings": ["Nothing tests how far the two crystals would react in time, or whether this interface could be grown. Other faces, endings or oxygen contents can give very different values."], "caution": "Some of these results are doubtful; see the notes after them.", "substrate": {"formula": "V3Sb", "space_group": "Pm-3n", "lattice_lengths_A": [4.899, 4.899, 4.899], "face": "(110)", "cells_in_the_ending": 1, "outer_planes_before_relaxing": "V₂, V₂ at 0.9 Å, V₂ at 1.7 Å, Sb₂ at 2.6 Å", "on_the_relaxed_bare_face": "each element's outermost atom lies at a depth of 0.0 Å for V and 2.5 Å for Sb", "bare_work_function_eV": 3.87}, "film": {"formula": "CoB", "space_group": "Pnma", "lattice_lengths_A": [5.106, 3.041, 3.88], "face": "(110)", "cells_in_the_ending": 1, "outer_planes_before_relaxing": "B, Co at 0.4 Å, Co at 0.8 Å, B₂ at 1.2 Å (the cut goes through a plane of B₂, and leaves it partly filled, with B)", "on_the_relaxed_bare_face": "each element's outermost atom lies at a depth of 0.0 Å for B and 0.3 Å for Co", "note": "The lattice lengths are the unstrained crystal's, and the bare levels the strained film's.", "bare_work_function_eV": 5.31}, "fit": "3 cells of CoB(110) on 2 of V₃Sb(110), with [1-11] along [1-10], in 67.9 Å² and 160 atoms; the film is strained by +3.1% and −4.8% in the plane and +0.5% along its normal", "values": {"work_of_separation_J_per_m2": 6.19, "shortest_distance_across_A": 2.08, "contact_potential_eV": 1.43}, "standard_errors": {"work_of_separation_J_per_m2": 0.13, "contact_potential_eV": 0.07, "shortest_distance_across_A": 0.02}, "definitions": {"work_of_separation_J_per_m2": "The energy to part the interface into two relaxed slabs, with the film still strained.", "shortest_distance_across_A": "The shortest distance between an atom of the substrate and one of the film.", "contact_potential_eV": "The film's work function less the substrate's, on the bare faces that join.", "standard_errors": "Rough allowances for tied endings, a field in a slab, charge in r²SCAN's bands or a semimetal's gap on the k-mesh. They aren't statistical, and leave out the method's own error."}, "search": ["the learned potential PET-MAD, with D3's dispersion, relaxed 64 placings of 6 pairs of endings, and has a work of separation of 6.56 J/m² for this one", "V₃Sb ends, before relaxing and in one cell of its face, in V₂, V₂ at 0.9 Å, V₂ at 1.7 Å, Sb₂ at 2.6 Å", "CoB ends, before relaxing and in one cell of its face, in B, Co at 0.4 Å, Co at 0.8 Å, B₂ at 1.2 Å (the cut goes through a plane of B₂, and leaves it partly filled, with B)"], "other_endings": ["in the same DFT with CoB ending in Co, B₂ at 0.5 Å, Co at 0.9 Å, Co at 1.3 Å, which ranks 0.18 J/m² behind: contact potential +1.29 eV and work of separation 5.92 J/m², with a bare work function of 5.16 eV for CoB and B–V nearest across (its joined cell's furthest atom, of Co, moved 1.77 Å; less sure, for a rearranged joined cell)", "another pair of endings ties with the first, in this ranking or in the potential's alone, so its values could have come first"], "bonding": "shortest distance across 2.08 Å (B–V, the film's atom first); contacts within 1.17 times their covalent radii and 0.7 Å of both atoms' shortest: B–V 25.0 per nm² at 2.08–2.60 Å, Co–V 39.8 per nm² at 2.22–2.85 Å", "structure": {"cell_A": [[0.0, 6.928, 0.0], [-9.797, 0.0, 0.0], [0.0, 0.0, 38.4]], "symbols": "Sb Sb V V V V V V Sb Sb V V V V V V Sb Sb V V V V V V Sb Sb V V V V V V Sb Sb V V V V V V Sb Sb V V V V V V Sb Sb V V V V V V Sb Sb V V V V V V B Co Co B B Co Co B B Co Co B B Co Co B B Co Co B B Co Co B B Co Co B B Co Co B B Co Co B B Co Co B B Co Co B B Co Co B B Co Co B B Co Co B B Co Co B B Co Co B B Co Co B B Co Co B B Co Co B B Co Co B B Co Co B B Co Co B B Co Co B B Co Co B", "substrate_atoms": 64, "positions_from_the_learned_potential_A": [[-4.9, 0.01, 7.4], [-2.45, 3.45, 7.4], [-2.45, 6.1, 8.31], [-4.9, 4.29, 8.31], [-3.68, 1.73, 9.19], [-1.22, 1.73, 9.19], [-2.45, 4.38, 9.97], [-4.9, 6.01, 9.97], [-4.9, 3.47, 10.89], [-2.45, 6.93, 10.89], [-2.45, 2.59, 11.73], [-4.9, 0.88, 11.73], [-3.67, 5.2, 12.59], [-1.22, 5.2, 12.59], [-2.45, 0.87, 13.46], [-4.9, 2.6, 13.46], [-4.9, 0.0, 14.33], [-2.45, 3.46, 14.33], [-2.46, 6.08, 15.21], [-4.9, 4.34, 15.22], [-3.69, 1.74, 16.05], [-1.25, 1.7, 15.99], [-2.49, 4.36, 16.94], [-4.88, 6.07, 16.95], [-4.88, 3.47, 17.81], [-2.49, 0.11, 17.82], [-2.42, 2.64, 18.92], [-4.99, 0.87, 18.92], [-3.84, 5.42, 19.66], [-1.33, 5.12, 19.22], [-1.21, 0.83, 20.47], [-4.65, 2.98, 20.4], [-9.8, 0.01, 7.4], [-7.35, 3.45, 7.4], [-7.35, 6.1, 8.31], [-0.0, 4.29, 8.31], [-8.57, 1.73, 9.19], [-6.12, 1.73, 9.19], [-7.35, 4.38, 9.97], [-0.0, 6.01, 9.97], [-0.0, 3.47, 10.89], [-7.35, 6.93, 10.89], [-7.35, 2.59, 11.73], [-9.8, 0.88, 11.73], [-8.57, 5.2, 12.59], [-6.12, 5.2, 12.59], [-7.35, 0.87, 13.46], [0.0, 2.6, 13.46], [0.0, 0.0, 14.33], [-7.35, 3.46, 14.33], [-7.34, 6.05, 15.16], [-0.0, 4.34, 15.11], [-8.54, 1.7, 16.01], [-6.11, 1.74, 16.05], [-7.31, 4.28, 16.92], [-0.02, 6.04, 16.86], [-0.02, 3.41, 17.59], [-7.29, 6.9, 17.7], [-7.3, 2.49, 18.78], [-9.72, 0.92, 18.45], [-8.67, 5.17, 19.14], [-6.28, 5.07, 19.69], [-8.02, 0.4, 20.31], [-9.7, 3.02, 20.21], [-5.81, 4.51, 31.0], [-7.76, 5.3, 30.67], [-7.41, 0.73, 30.24], [-9.29, 1.46, 30.2], [-6.27, 2.3, 29.96], [-8.25, 2.97, 29.49], [-6.12, 4.16, 29.07], [-8.11, 4.85, 28.78], [-8.29, 1.17, 28.55], [-0.43, 1.79, 28.15], [-6.53, 1.92, 27.82], [-8.49, 2.58, 27.46], [-5.39, 3.47, 27.25], [-7.39, 4.16, 26.87], [-8.52, 0.77, 26.51], [-0.73, 1.44, 26.13], [-7.43, 2.36, 25.96], [-9.38, 3.02, 25.6], [-5.67, 3.1, 25.19], [-7.61, 3.77, 24.84], [-7.77, 0.06, 24.67], [-9.79, 0.75, 24.32], [-7.63, 1.96, 23.96], [-9.71, 2.68, 23.64], [-6.53, 3.57, 23.31], [-8.53, 4.19, 23.05], [-8.06, 6.55, 22.68], [-6.71, 5.0, 22.18], [-7.04, 1.27, 22.08], [-9.03, 1.9, 22.0], [-7.03, 3.21, 21.27], [-8.07, 5.05, 21.15], [-9.08, 6.82, 31.0], [-1.23, 0.69, 30.67], [-0.87, 3.04, 30.24], [-2.76, 3.77, 30.2], [-9.54, 4.61, 29.96], [-1.72, 5.28, 29.49], [-9.38, 6.47, 29.07], [-1.58, 0.23, 28.78], [-1.76, 3.48, 28.55], [-3.69, 4.1, 28.15], [-9.79, 4.22, 27.82], [-1.96, 4.89, 27.46], [-8.65, 5.77, 27.25], [-0.86, 6.46, 26.87], [-1.99, 3.07, 26.51], [-3.99, 3.75, 26.13], [-0.9, 4.67, 25.96], [-2.87, 5.32, 25.56], [-8.93, 5.43, 25.21], [-1.13, 6.09, 24.83], [-1.31, 2.39, 24.69], [-3.31, 3.06, 24.25], [-1.2, 4.29, 23.91], [-3.15, 4.93, 23.44], [-0.05, 5.85, 23.4], [-2.0, 6.52, 22.94], [-1.6, 2.02, 22.67], [-0.19, 0.29, 22.28], [-0.48, 3.59, 22.18], [-2.34, 4.04, 21.41], [-0.2, 5.44, 21.38], [-2.23, 5.99, 20.98], [-2.55, 2.2, 31.0], [-4.49, 3.0, 30.67], [-4.14, 5.35, 30.24], [-6.03, 6.08, 30.2], [-3.01, 6.92, 29.96], [-4.98, 0.66, 29.49], [-2.85, 1.85, 29.07], [-4.84, 2.54, 28.78], [-5.03, 5.78, 28.55], [-6.96, 6.41, 28.15], [-3.26, 6.53, 27.82], [-5.22, 0.27, 27.46], [-2.12, 1.16, 27.25], [-4.12, 1.85, 26.87], [-5.26, 5.38, 26.51], [-7.26, 6.06, 26.13], [-4.16, 0.05, 25.96], [-6.1, 0.69, 25.59], [-2.43, 0.8, 25.18], [-4.4, 1.45, 24.77], [-4.54, 4.68, 24.6], [-6.49, 5.35, 24.27], [-4.42, 6.58, 23.83], [-6.35, 0.34, 23.51], [-3.35, 1.24, 23.27], [-5.29, 1.95, 22.85], [-4.81, 4.37, 22.37], [-3.48, 2.65, 22.2], [-3.69, 5.92, 21.92], [-5.69, 6.65, 21.5], [-3.41, 0.89, 21.16], [-6.12, 1.5, 20.63]], "relaxed_positions_A": [[-4.9, 0.01, 7.4], [-2.45, 3.45, 7.4], [-2.45, 6.1, 8.31], [-4.9, 4.29, 8.31], [-3.68, 1.73, 9.19], [-1.22, 1.73, 9.19], [-2.45, 4.38, 9.97], [-4.9, 6.01, 9.97], [-4.9, 3.47, 10.89], [-2.45, 6.93, 10.89], [-2.45, 2.59, 11.73], [-4.9, 0.88, 11.73], [-3.67, 5.2, 12.59], [-1.22, 5.2, 12.59], [-2.45, 0.87, 13.46], [-4.9, 2.6, 13.46], [-4.9, 0.0, 14.33], [-2.45, 3.46, 14.33], [-2.46, 6.06, 15.23], [-4.9, 4.34, 15.26], [-3.7, 1.75, 16.08], [-1.24, 1.7, 16.01], [-2.49, 4.38, 16.96], [-4.87, 6.08, 16.96], [-4.88, 3.49, 17.86], [-2.47, 0.12, 17.83], [-2.44, 2.66, 18.96], [-4.91, 0.9, 18.93], [-3.78, 5.39, 19.69], [-1.21, 5.21, 19.28], [-1.23, 0.82, 20.55], [-4.7, 2.93, 20.46], [-9.8, 0.01, 7.4], [-7.35, 3.45, 7.4], [-7.35, 6.1, 8.31], [-0.0, 4.29, 8.31], [-8.57, 1.73, 9.19], [-6.12, 1.73, 9.19], [-7.35, 4.38, 9.97], [-0.0, 6.01, 9.97], [-0.0, 3.47, 10.89], [-7.35, 6.93, 10.89], [-7.35, 2.59, 11.73], [-9.8, 0.88, 11.73], [-8.57, 5.2, 12.59], [-6.12, 5.2, 12.59], [-7.35, 0.87, 13.46], [0.0, 2.6, 13.46], [0.0, 0.0, 14.33], [-7.35, 3.46, 14.33], [-7.35, 6.04, 15.19], [0.0, 4.36, 15.14], [-8.55, 1.7, 16.03], [-6.1, 1.74, 16.1], [-7.31, 4.28, 16.92], [-0.02, 6.03, 16.86], [-0.03, 3.43, 17.61], [-7.3, 6.89, 17.77], [-7.34, 2.52, 18.77], [-9.74, 0.95, 18.5], [-8.59, 5.07, 19.24], [-6.21, 5.11, 19.74], [-8.26, 0.36, 20.43], [-9.69, 3.01, 20.24], [-5.83, 4.49, 31.13], [-7.78, 5.29, 30.79], [-7.42, 0.72, 30.37], [-9.31, 1.45, 30.32], [-6.29, 2.28, 30.08], [-8.27, 2.95, 29.61], [-6.14, 4.14, 29.19], [-8.13, 4.83, 28.9], [-8.31, 1.15, 28.68], [-0.45, 1.77, 28.28], [-6.55, 1.9, 27.94], [-8.51, 2.56, 27.58], [-5.41, 3.45, 27.37], [-7.41, 4.14, 26.99], [-8.54, 0.75, 26.64], [-0.75, 1.42, 26.26], [-7.45, 2.34, 26.08], [-9.38, 3.01, 25.73], [-5.69, 3.1, 25.29], [-7.62, 3.77, 24.94], [-7.78, 0.08, 24.78], [-9.79, 0.78, 24.43], [-7.63, 1.96, 24.04], [-9.71, 2.69, 23.75], [-6.52, 3.58, 23.42], [-8.51, 4.2, 23.13], [-8.04, 6.56, 22.74], [-6.68, 5.01, 22.3], [-7.01, 1.32, 22.13], [-9.02, 1.96, 22.08], [-7.08, 3.25, 21.28], [-8.05, 5.1, 21.25], [-9.1, 6.8, 31.13], [-1.25, 0.67, 30.79], [-0.89, 3.02, 30.37], [-2.78, 3.75, 30.32], [-9.56, 4.59, 30.08], [-1.73, 5.26, 29.61], [-9.4, 6.45, 29.19], [-1.59, 0.21, 28.9], [-1.78, 3.46, 28.68], [-3.71, 4.08, 28.28], [-9.81, 4.21, 27.94], [-1.97, 4.87, 27.58], [-8.67, 5.76, 27.37], [-0.87, 6.45, 26.99], [-2.01, 3.06, 26.64], [-4.01, 3.73, 26.26], [-0.91, 4.65, 26.08], [-2.87, 5.32, 25.69], [-8.96, 5.41, 25.3], [-1.14, 6.09, 24.94], [-1.32, 2.4, 24.8], [-3.32, 3.09, 24.36], [-1.2, 4.29, 23.99], [-3.17, 4.95, 23.55], [-0.03, 5.88, 23.51], [-2.0, 6.52, 23.01], [-1.6, 2.02, 22.75], [-0.16, 0.31, 22.36], [-0.46, 3.59, 22.25], [-2.28, 3.9, 21.3], [-0.22, 5.44, 21.47], [-2.22, 5.91, 21.08], [-2.57, 2.18, 31.13], [-4.51, 2.98, 30.79], [-4.16, 5.33, 30.37], [-6.04, 6.06, 30.32], [-3.03, 6.9, 30.08], [-5.0, 0.65, 29.61], [-2.87, 1.83, 29.19], [-4.86, 2.52, 28.9], [-5.05, 5.77, 28.68], [-6.98, 6.39, 28.28], [-3.28, 6.52, 27.94], [-5.24, 0.25, 27.58], [-2.14, 1.14, 27.37], [-4.14, 1.83, 26.99], [-5.28, 5.36, 26.64], [-7.28, 6.04, 26.26], [-4.18, 0.03, 26.08], [-6.1, 0.69, 25.7], [-2.46, 0.79, 25.27], [-4.4, 1.45, 24.88], [-4.55, 4.7, 24.74], [-6.49, 5.38, 24.4], [-4.42, 6.58, 23.89], [-6.36, 0.35, 23.59], [-3.33, 1.25, 23.38], [-5.27, 1.99, 22.99], [-4.8, 4.36, 22.43], [-3.48, 2.65, 22.28], [-3.71, 5.95, 21.97], [-5.72, 6.69, 21.54], [-3.41, 0.91, 21.21], [-6.31, 1.48, 20.53]], "largest_force_eV_per_A": 0.081}, "notes_on_the_results": {"warnings": ["The joined cell has rearranged, moving an atom of V in V₃Sb by 1.2 Å and an atom of B in CoB by 1.5 Å, and another search could end elsewhere."]}, "run_times": ["structure search with the learned potential PET-MAD and D3 (160 atoms): 566 s on 16 vCPUs (AMD EPYC).", "r²SCAN+rVV10 relaxation of a slab in our DFT code, 5 runs (64 to 160 atoms): 63 to 469 s each on 16 vCPUs (AMD EPYC, Intel Xeon).", "r²SCAN+rVV10 single point of a slab in our DFT code, 5 runs (64 to 160 atoms): 76 to 849 s each on 16 vCPUs (AMD EPYC)."]}